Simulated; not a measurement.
{"formula": "RbInS2", "space_group": "I4/mcm", "property": "large polarons", "method": {"name": "r²SCAN+rVV10, by Fröhlich's model and Feynman's solution of it, from the band masses, the Born charges and the vibrations at Γ, with the response to a field in r²SCAN", "program": "dft", "known_error": "In our tests on six simple semiconductors and halides, the electrons' coupling lay within 20% of the value that follows from measurements in five (listed by Devreese, arXiv:cond-mat/0004497) and was half of it in CuCl (whose measured phonon we took from memory), and holes, edges of d or f bands and compounds of Pb, Bi or Po weren't tested."}, "notes": ["Spin–orbit coupling is left out. Where an edge is made of the levels of In, other than s levels, it can change that carrier's mass severalfold, and the other values change with the mass.", "Masses are in electron masses, at the polar phonons' energy from each band edge, and α is the Fröhlich coupling. The model leaves out short-range forces, which can trap a carrier whatever its α.", "The remaining notes are on the crystal's structure and ground state.", "The gap in r²SCAN+rVV10 is typically 20 to 30% too narrow, by our tests."], "caution": "The crystal's structure or ground state is in some doubt; see the notes after the results.", "values": {"electron_frohlich_coupling": 1.1, "electron_polaron_binding_meV": 35, "electron_polaron_mass_m_e": 0.37, "hole_frohlich_coupling": 2.22, "hole_polaron_binding_meV": 72, "hole_polaron_mass_m_e": 2.1, "mean_longitudinal_polar_phonon_meV": 31}, "structure": {"cell": {"a": 7.966, "c": 6.753}, "sites": [["Rb", "4a", 0, 0, 0.25], ["In", "4b", 0, 0.5, 0.25], ["S", "8h", 0.1635, 0.6635, 0]], "relaxed_in": "r²SCAN+rVV10", "starting_structure": "a calculated one from the Materials Cloud three-dimensional crystals database, as copied in the data set Massive Atomic Diversity"}, "ground_state": {"method": "r²SCAN+rVV10", "program": "dft", "energy_above_hull_meV_per_atom": 24, "magnetic_order": "none"}, "notes_on_the_results": {"notes": ["ε∞ is 4.46 and ε₀ is 7.58, and 1/ε∞ − 1/ε₀, as a mean over directions, is 0.0921. The longitudinal polar modes that screen most lie between 22 and 40 meV.", "Electrons, at Γ: the conductivity mass is 0.31, and α uses ⟨√m⟩² = 0.31. Summed over the polar modes, α is 1.10, and with a mean phonon of 31 meV the length √(ħ/2mω) is 19.8 Å. The polaron is bound by 34.8 meV, and its mass is 0.37.", "Holes, at Γ: the conductivity mass is 1.3, and α uses ⟨√m⟩² = 1.3, over 2 bands. Summed over the polar modes, α is 2.22, and with a mean phonon of 31 meV the length √(ħ/2mω) is 9.7 Å. The polaron is bound by 72.0 meV, and its mass is 2.1. The bands' mixing, which is left out, would make the polaron heavier. By direction and band, the masses run from about 0.33 to 7.1 or more, so one mass stands for them only roughly.", "The remaining notes are on the crystal's structure and ground state.", "The crystal lies 24 meV per atom above another structure of this formula, a measured one (COD 1535651) in space group C2/c."]}, "run_times": {"this_property": ["r²SCAN+rVV10 finite-difference Γ-point phonons with their ground state (8 atoms, 4×4×4 k-mesh): 21 s on 16 vCPUs (Intel Xeon).", "r²SCAN DFPT permittivity and Born charges with their ground state (8 atoms, 4×4×4 k-mesh, further k-points of its own for the field's response): 21 s on 4 vCPUs (AMD EPYC).", "r²SCAN+rVV10 single point with band energies, 3 runs (8 atoms, 45 k-points): from 5 s (bands at 7 k-points) to 10 s (bands at 49 k-points) on 4 vCPUs (Intel Xeon), summing to 21 s.", "Together these used 8.4 vCPU-minutes."]}}